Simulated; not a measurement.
{"formula": "Zr2Au6In", "space_group": "C2/m", "property": "plasma frequency and Fermi velocity", "method": {"name": "r²SCAN", "program": "The DFT code and BoltzTraP2 26.3.1", "known_error": "In our tests on 28 metals, its plasma frequencies missed the measured ones by 13% in the median and were mostly too high, most of all in the magnets Fe and FeSn, at 1.7 and 2.6 times the measured."}, "notes": ["BoltzTraP2 interpolated the bands from 412 irreducible k-points. The sums over the Fermi surface are at 300 K, without spin–orbit coupling. The plasma frequency is Drude's, unscreened. All electrons are taken to have one mean free path λ, which isn't calculated. Correlations that make electrons heavier are left out."], "structure": {"cell": {"a": 5.048, "b": 15.398, "c": 5.014, "beta": 119.56}, "sites": [["Zr", "4g", 0, 0.1623, 0], ["Au", "4i", 0.3365, 0, 0.1717], ["Au", "8j", 0.1631, 0.3316, 0.3297], ["In", "2c", 0, 0, 0.5]], "relaxed_in": "r²SCAN", "starting_structure": "a calculated one from the Alexandria database"}, "values": {"plasma_frequency_eV": 3.62, "rms_fermi_velocity_1e5_m_per_s": 5.7, "resistivity_times_mean_free_path_1e-16_ohm_m2": 22.7, "lowest_plasma_frequency_eV": 3.24, "highest_plasma_frequency_eV": 4.1, "resistivity_times_mean_free_path_along_best_axis_1e-16_ohm_m2": 17.5, "resistivity_times_mean_free_path_along_worst_axis_1e-16_ohm_m2": 27.9}, "ground_state": {"method": "r²SCAN", "program": "dft", "energy_above_hull_meV_per_atom": 32, "magnetic_order": "none"}, "notes_on_the_results": {"notes": ["The plasma frequency is 4.10 eV at 3° from a, 3.47 along b and 3.24 at 3° from the normal to the ab plane, with a root mean square of 3.62. On their own k-mesh, these sums have 0.29 states per eV and atom at the Fermi level.", "The resistivity times λ is 17.5 × 10⁻¹⁶ Ω m² at 6° from a, 25.7 along b and 27.9 at 6° from the normal to the ab plane, with a harmonic mean of 22.7."]}, "run_times": {"this_property": ["r²SCAN single point with band energies, 3 runs (9 atoms, 320 k-points): from 10 s (bands at 160 k-points) to 20 s (bands at 320 k-points) on 16 vCPUs (AMD EPYC), summing to 46 s.", "BoltzTraP2, band interpolation and Boltzmann transport, 2 runs (9 atoms, 5 bands): 5 s (160 irreducible k-points) and 8 s (412 irreducible k-points) on 4 vCPUs (AMD EPYC).", "Together these used 13 vCPU-minutes."]}}